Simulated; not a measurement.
{"formula": "IrCuZn2", "space_group": "Cmmm", "property": "optical response and colour of a metal", "method": {"name": "r²SCAN", "program": "dft", "known_error": "In our tests on 21 metals, its reflectance near 633 nm missed the measured one by 4 percentage points in the median, but by 19 to 28 in copper, TiN and AuAl₂, and in an earlier test by 38 in VN."}, "notes": ["The spectrum is that of independent particles, without local fields or spin–orbit coupling. The free electrons' damping isn't calculated, but taken as 0.1 eV. The transitions between bands are smeared by 0.1 eV, and their lifetimes, which would smooth peaks and dips, are left out.", "A reflectance is a flat surface's at normal incidence, and the colour is that of its mirror reflection in daylight. They and ε are means over polarisations. The film is free-standing and has that mean ε, and the sunlight is AM1.5G. The sphere is far smaller than the wavelength, and a value for a range is a mean over photon energy.", "r²SCAN puts the filled d bands of Cu too high, so any transitions from them begin too low, in a true metal by some tenths of an eV.", "The lowest plasmon is taken as the first energy at which ε₁ rises through zero with an ε₂ under 2, or under 5 if that zero is sharp. The strongest peak of energy loss can lie far higher. Over 8 eV ε₁ often grazes zero, so the plasmon can be many eV wide, and another zero could have counted. Its energy hasn't been tested against measurement."], "values": {"unscreened_plasma_energy_of_free_electrons_eV": 6.53, "least_unscreened_plasma_energy_over_polarisations_eV": 4.87, "polarisation_of_plasmon_and_onset": "along b", "lowest_plasmon_eV": 12.77, "interband_onset_eV": null, "reflectance_percent": {"450 nm": 48, "550 nm": 52, "633 nm": 56, "650 nm": 56}, "permittivity_at_633_nm": {"ε1": -3.2, "ε2": 14}, "interband_ε2": {"0.5 eV": 27, "0.75 eV": 27, "1 eV": 19, "1.25 eV": 15, "1.5 eV": 14, "2 eV": 13, "3 eV": 11, "5 eV": 8.5}, "plasmonic_quality_−ε1/ε2_at_633_nm": 0.23, "colour_CIELAB": {"L*": 77, "a*": 2, "b*": 5, "C*": 5}, "sunlight_absorbed_by_an_opaque_piece_percent": 38, "daylight_through_a_10_nm_film_percent": 34, "width_of_hyperbolic_range_eV": 0.0, "absorption_of_a_small_sphere_in_water_um2_per_um3": {"400 to 700 nm": 20, "700 to 1350 nm": 5.7}, "mean_interband_ε2_from_800_to_2500_nm": 20}, "structure": {"cell": {"a": 5.507, "b": 6.456, "c": 2.954}, "sites": [["Ir", "2a", 0, 0, 0], ["Cu", "2b", 0.5, 0, 0], ["Zn", "4f", 0.25, 0.25, 0.5]], "relaxed_in": "r²SCAN", "starting_structure": "a calculated one from the Alexandria database"}, "ground_state": {"method": "r²SCAN", "program": "dft", "energy_above_hull_meV_per_atom": 0, "magnetic_order": "none"}, "notes_on_the_results": {"notes": ["The free electrons' plasma energy is 6.53 eV (6.5 along a, 7.8 along b and 4.9 along c). The plasmon is given for light polarised along b, where the crystal conducts best. That polarisation's ε₁ first rises through zero at 3.89 eV, but with an ε₂ of 6.1 that is too damped to count as a plasmon. The lowest zero that is sharp, or has little loss, is the plasmon at 12.77 eV.", "Up to 8 eV, the mean ε₂ of the transitions between bands has local peaks of 27 at 0.6 eV and 11 at 5.3 eV. For light polarised along b, the ε₂ of the transitions between bands is already over 1 at 0.3 eV, the lowest energy that is looked at, so no onset is given. A clear window, in which it stays under 1 just above the plasmon, is looked for only where the plasmon lies under 5 eV.", "At 633 nm, by axis, ε is −3.8 + 13i along a, −12 + 12i along b and 5.9 + 16i along c. Depending on the polarisation, it reflects 54% along a, 69% along b and 45% along c, a contrast of 24 points.", "The absorption of a small sphere of it in water has no strong, clear peak between 0.5 and 5 eV, but rises to 41 μm² per μm³ by 5 eV. The sphere's plasmon needs ε₁ near −3.5 and a small ε₂.", "From 0.92 eV to 4.53 eV, ε₁ is negative for one polarisation and positive for another, and that is the widest of several such stretches. But to count as hyperbolic it has to be larger in size than ε₂ in both, and no such range is 0.05 eV wide. Within that stretch it comes nearest at 2.44 eV, where ε is −1.1 + 10i along a, −6.5 + 10i along b and 7.1 + 15i along c."]}, "run_times": {"this_property": ["r²SCAN single point with independent-particle optics (4 atoms, 1,100 k-points, 275-point k-mesh for the optics, 55 bands, k·p interpolation between the k-points): 34 s on 4 vCPUs (AMD EPYC)."]}}